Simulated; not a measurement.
{"formula": "PbGeO3", "space_group": "Pm-3m", "property": "electric field gradients and quadrupole couplings", "method": {"name": "r²SCAN", "program": "dft", "known_error": "In our tests on 74 crystals, 83 quadrupole couplings of various elements lay typically 10% from the measured ones, and within 25% four times in five, though small ones can be far off."}, "notes": ["The gradients are for atoms at rest. Vzz is the tensor's principal value of largest size. A coupling is the size of eQVzz/h, for the isotope's tabulated quadrupole moment Q (Stone, IAEA, INDC(NDS)-0833, 2021).", "Spin–orbit coupling is left out, which can move the gradients at and beside Pb. In our tests it moved some heavy elements' by next to nothing, and Bi's in Bi₂Se₃ by over half.", "The remaining notes are on the crystal's structure and ground state.", "A real form can lie above another if it is made at high pressure or temperature. DFT can also misrank two forms, as r²SCAN puts rutile above anatase, and hcp Co above bcc."], "caution": "The crystal's structure or ground state is in some doubt; see the notes after the results.", "structure": {"cell": {"a": 3.84}, "sites": [["Pb", "1a", 0, 0, 0], ["Ge", "1b", 0.5, 0.5, 0.5], ["O", "3c", 0, 0.5, 0.5]], "relaxed_in": "r²SCAN", "starting_structure": "a calculated one from the Materials Project"}, "values": {"sites": {"Pb": {"Vzz_1e21_V_per_m2": 0.0}, "Ge": {"Vzz_1e21_V_per_m2": 0.0}, "O": {"Vzz_1e21_V_per_m2": 12.6, "asymmetry": 0.0, "Vzz_axis": "along ⟨100⟩ (towards a neighbouring Ge)", "isotope": "17O", "quadrupole_coupling_size_MHz": 7.83, "highest_NQR_line_MHz": 2.35}}}, "ground_state": {"method": "r²SCAN", "program": "dft", "energy_above_hull_meV_per_atom": 177, "magnetic_order": "none"}, "notes_on_the_results": {"notes": ["Among the atoms of O, Vzz lies along 3 different directions.", "By Löwdin's projections, O's p orbital along the axis of Vzz holds 1.49 electrons, and the two across it 1.78 each on average. These counts move charge from anions to cations, so they compare only between sites with like neighbours, and to about 0.03 electron. In our tests such counts followed large changes of a gradient, but not always those of about 10%.", "The remaining notes are on the crystal's structure and ground state.", "The crystal lies 177 meV per atom above another structure of this formula, a measured one (COD 2209159) in space group R-3.", "In r²SCAN, a gap as narrow as this crystal's is often half the real one, or less."]}, "run_times": {"this_property": ["r²SCAN single point with electric field gradients (5 atoms, 686 k-points): 6 s on 4 vCPUs (Intel Xeon).", "r²SCAN single point (5 atoms, 686 k-points): 6 s on 4 vCPUs (Intel Xeon).", "Together these used 48 vCPU-seconds."]}}